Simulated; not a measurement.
{"formula": "Ta2WSeS5", "space_group": "Cm", "property": "band gap", "method": {"name": "HSE06, without phonons or spin–orbit coupling", "program": "dft", "known_error": "In our tests HSE06 closed several narrow gaps, of up to 0.3 eV, and an optical one of 0.75 eV. A zero can also be false where the real crystal has a lower symmetry."}, "notes": ["The calculation keeps the crystal's symmetry, so it could miss a gap that needs orbitals or charges to order, or atoms to pair."], "values": {"band_gap_eV": 0.0, "band_gap_with_spin_orbit_eV": null}, "structure": {"cell": {"a": 5.721, "b": 9.886, "c": 6.462, "beta": 107.01}, "sites": [["Ta", "4b", 0, 0.1676, 0], ["W", "2a", 0.4915, 0, 0.001], ["Se", "2a", 0.9145, 0, 0.2769], ["S", "2a", 0.7423, 0, 0.7576], ["S", "4b", 0.2508, 0.1643, 0.7501], ["S", "4b", 0.4155, 0.1643, 0.2505]], "relaxed_in": "r²SCAN+rVV10", "starting_structure": "a calculated one, made by putting other elements into a structure from the Materials Project or the Crystallography Open Database and relaxing it with the learned potential PET-OMat"}, "ground_state": {"method": "r²SCAN+rVV10", "program": "dft", "energy_above_hull_meV_per_atom": 21, "band_gap_eV": 0.0, "band_gap_with_spin_orbit_eV": 0.0, "magnetic_order": "none"}, "notes_on_the_results": {"notes": ["HSE06 with spin–orbit coupling wasn't run, since so plain a metal would have no gap with it either."]}, "run_times": {"this_property": ["HSE06 single point with band energies (9 atoms, 100 k-points, bands at 9 k-points): 21 s on 16 vCPUs (Intel Xeon 6975P-C).", "HSE06 single point (9 atoms, 100 k-points): 23 s on 16 vCPUs (AMD EPYC).", "Together these used 12 vCPU-minutes."]}}